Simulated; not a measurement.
{"formula": "SrCa5O6", "space_group": "C2/m", "property": "point defect", "of": {"defect": "interstitial O"}, "method": {"name": "r²SCAN supercell at one k-point, searched from several starting structures in PBEsol, corrected for its size, and set against HSE06's band edges", "program": "VASP 6.6.1, with our DFT code for the band edges and the permittivity, and pydefect 0.10.1 for the correction", "known_error": "This sort of defect wasn't checked systematically, but donors' levels deeper than 0.1 eV were 0.4 eV from measured ones on average, and anion vacancies' 0.6 eV; formation energies were 0.5 eV off for Schottky and Frenkel pairs, nearly all in halides, and a like calculation of neutral oxygen vacancies was 0.8 eV off."}, "notes": ["Charges from +2 to −2 were calculated, in a supercell of 60 atoms whose images lie 9.7 Å apart. There, at one mean-value k-point, away from Γ, VASP relaxed 15 defect structures with PBEsol, and then, with r²SCAN, the best at each charge that the defect held. A relaxation stops, often at its first step in the second functional, once it is predicted to gain under 4 meV more in the first or 8 meV in the second, and that gain is counted. One that runs out of steps may have up to 50 meV left. The size correction (after Kumagai and Oba) uses a static permittivity of 15.3 to 15.6 by axis.", "The remaining notes are on the crystal's structure and ground state.", "The gap in r²SCAN is typically 20 to 30% too narrow, by our tests."], "values": {"host_band_gap_eV": 5.19, "stable_charges": [0, -2], "transition_levels": [{"charges": "0/-2", "above_valence_band_eV": 3.23, "below_conduction_band_eV": 1.96}], "formation_energy_with_fermi_level_at_valence_band_top_eV": {"0": 1.99, "-1": 5.37, "-2": 8.45}, "formation_energy_with_fermi_level_in_mid_gap_eV": 1.99, "growth_for_these_energies": {"favours_the_defect": "most", "chemical_potentials_from_elements_at_0_K_eV": {"O": -1.1}, "in_equilibrium_with": ["the phases into which the crystal would decompose, in its place", "O₂ gas at 1000 K and 1 bar"]}, "opposite_growth": {"chemical_potentials_from_elements_at_0_K_eV": {"O": -5.95}, "in_equilibrium_with": ["the phases into which the crystal would decompose, in its place", "elemental Sr", "solid SrO from the Materials Project"], "adds_to_formation_energy_eV": 4.85}, "capture_of_a_carrier": {"charge_before": -2, "captures": "hole", "zero_phonon_line_eV": 3.09, "relaxation_energy_eV": 1.3, "mean_phonon_energy_meV": 47, "huang_rhys_factor": 27.8, "classical_barrier_to_nonradiative_capture_eV": 0.62, "emission_peak_if_radiative_eV": 1.79, "emission_width_at_300_K_eV": 0.68}}, "structure": {"cell": {"a": 5.954, "b": 10.314, "c": 5.949, "beta": 109.48}, "sites": [["Sr", "2a", 0, 0, 0], ["Ca", "2d", 0, 0.5, 0.5], ["Ca", "4g", 0, 0.3334, 0], ["Ca", "4h", 0, 0.1683, 0.5], ["O", "4i", 0.2582, 0, 0.7435], ["O", "8j", 0.2433, 0.3281, 0.7462]], "relaxed_in": "r²SCAN", "starting_structure": "a calculated one from the Alexandria database"}, "ground_state": {"method": "r²SCAN", "program": "our DFT code", "energy_above_hull_meV_per_atom": 19, "magnetic_order": "none"}, "notes_on_the_results": {"notes": ["Aligned by the mean electrostatic potential, HSE06's valence-band top lies 0.73 eV below r²SCAN's, and its conduction-band bottom 0.38 eV above r²SCAN's, whose gap is 4.09 eV with the supercell's settings. Unless it is said below, a deep level stays put while those edges move, so its depth changes by that edge's shift.", "The level (0/−2) takes more than one electron at once (negative U), and there the charge −1 lies 0.15 eV higher.", "At a charge of −2, it has 3 Ca at 2.08 to 2.11 Å, 1 Sr at 2.25 Å and 1 O at 2.48 Å. At a charge of 0, it has 1 O at 1.47 Å, and one O atom has moved 0.7 Å away from it.", "These energies put the crystal 19 meV per atom above its competing phases of other formulas, which is within the functional's error, so it is taken as level with them, which narrows the chemical potentials' range or fixes them. From its element at 0 K, whatever else that would form, it costs 1.10 eV less.", "At a charge of −2 the defect can capture a hole from the valence-band top, which frees 3.09 eV. The atoms then move, by 2.6 amu^½ Å in mass-weighted distance, and give 1.30 eV to phonons, so the emission peaks at 1.79 eV. Of that relaxation, 0.46 eV is the correction for the cell's size, mostly for the ions' polarisation beyond it. The motion and its forces are only those within the cell. By the forces that set off that motion, the phonons' mean energy is 47 meV, and so the Huang–Rhys factor is 28. That makes the band 0.58 eV wide at half its height in the cold, and 0.68 eV at 300 K. The two states' parabolas cross 0.62 eV up, which is the classical barrier to capture without light. Any error in HSE06's gap passes into these energies. This capture is at the level (−1/−2), 3.09 eV above the valence-band top and 2.11 eV below the conduction-band bottom. That isn't among the levels above, since the state at a charge of −1 misses being stable by 0.15 eV where it comes nearest. In that state, with one unpaired electron and 89% of the atoms' spin on two O, it has 1 O at 2.07 Å, 3 Ca at 2.11 to 2.20 Å and 1 Sr at 2.51 Å. Stiff modes rule the phonons' mean energy, so the Huang–Rhys factor is a lower bound. The hole is taken from its band's edge, though by this method it first traps itself in this crystal, by 0.29 eV, which would lower the zero-phonon line by as much. In our tests in GaN, this method's emission peaks were 0.15 to 0.9 eV too low.", "O₂ is taken as no richer than at 1000 K and 1 bar, and all else is at 0 K. With the Fermi level less than 0.97 eV below the conduction-band bottom its energy is below zero, so it would form until it had pushed the Fermi level back.", "Each charge's spin was chosen at a k-point that splits degenerate levels, and in PBEsol unless another came close there, so a higher one may be the true one. Only its likeliest places were calculated, so a lower one may have been missed. Only the nearest neighbours are listed, so longer bonds may be left out. HSE06 often makes so wide a gap too narrow, by a few tenths of an eV or, in the widest, by over 2 eV, so levels may lie further from one edge or both than is given, and one just inside the true gap may be missed. The edges' error also passes into the formation energies of charged states, and of those with a shallow or localised carrier."]}, "run_times": {"this_property": ["Our DFT code, r²SCAN single point (12 atoms, 60 k-points): 9 s on 4 vCPUs (AMD EPYC).", "Our DFT code, HSE06 single point with band energies (12 atoms, 36 k-points, bands at 1 k-point): 34 s on 16 vCPUs (AMD EPYC).", "Our DFT code, r²SCAN single point with band energies (12 atoms, 5×5×5 k-mesh, bands at 4 k-points): 13 s on 4 vCPUs (AMD EPYC).", "Our DFT code, r²SCAN DFPT Γ-point phonons, permittivity and Born charges with their ground state (12 atoms, 60 k-points, further k-points of its own for the field's response): 26 s on 16 vCPUs (AMD EPYC).", "pydefect, finite-size charge corrections, 14 runs: 2 to 4 s each on 4 vCPUs (AMD EPYC), summing to 39 s.", "Its runs, timed or not, include those on the perfect crystal, and any on an element, but not those behind its hull of competing phases."]}}